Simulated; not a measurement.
{"material": "amorphous Si₅₈N₃₀H₁₂ at 2.165 g/cm³", "nominal_atomic_percent": {"H": 12.0, "N": 30.0, "Si": 58.0}, "how_its_cells_were_made": "Learned potentials (NEPs) cooled 6 melts of about 110 atoms (starting temperature 3400 to 3900 K) at 7.4 to 140 K/ps, at the stated density. Of several coolings of each, the amorphous one of lowest energy was annealed by the learned potential PET-MAD. The amorphous ones were 6 from NEP89. VASP, in r²SCAN+rVV10 without spin, then relaxed each glass's atoms at 0 K. Springs hindered gas molecules from forming while it was hot. The density is an input. So fast a quench leaves far more dangling bonds than a real film has, and the composition may really crystallise or unmix.", "cell": "Number 3 of 6. One cell's values scatter about the glass's.", "atoms_in_the_cell": {"H": 13, "N": 33, "Si": 64}, "structure": {"method": "A learned potential's quench, last relaxed in r²SCAN+rVV10 by our DFT code.", "cubic_cell_side_angstrom": 12.035, "positions_angstrom": {"H": [[8.69, 9.36, 0.99], [10.38, 6.72, 1.29], [1.52, 7.17, 10.59], [7.73, 6.82, 4.81], [11.48, 9.44, 10.81], [3.24, 2.16, 5.63], [1.01, 4.29, 0.93], [7.16, 5.31, 4.18], [11.52, 9.27, 7.43], [1.92, 1.22, 1.84], [9.89, 5.26, 3.05], [8.79, 7.55, 9.6], [0.32, 1.96, 11.95]], "N": [[2.24, 9.36, 11.8], [10.17, 3.81, 5.83], [9.07, 5.22, 8.5], [4.19, 7.41, 3.14], [5.34, 7.79, 5.34], [2.95, 11.78, 4.9], [1.83, 9.31, 4.7], [2.7, 10.58, 2.26], [3.97, 7.95, 10.01], [11.82, 3.77, 3.15], [2.71, 8.32, 7.46], [5.31, 9.26, 7.84], [11.12, 9.17, 3.48], [11.89, 1.69, 5.12], [0.4, 6.98, 4.69], [0.89, 11.66, 10.8], [1.47, 8.14, 2.21], [11.52, 5.83, 7.11], [9.9, 7.77, 5.58], [1.0, 4.34, 5.43], [12.0, 10.46, 1.15], [2.3, 5.14, 7.88], [3.14, 10.56, 9.35], [3.25, 6.64, 0.47], [4.73, 6.56, 7.73], [3.55, 11.84, 11.88], [0.08, 8.76, 6.78], [7.42, 7.27, 7.33], [3.02, 6.25, 5.49], [2.12, 5.54, 2.99], [3.9, 5.22, 10.11], [0.33, 2.95, 7.67], [6.53, 6.3, 9.85]], "Si": [[0.39, 1.35, 6.77], [7.85, 5.06, 1.11], [5.71, 0.7, 9.19], [7.21, 3.2, 10.16], [3.7, 1.27, 4.5], [6.04, 1.06, 4.74], [4.35, 3.06, 0.86], [4.17, 5.21, 11.85], [2.47, 10.86, 10.92], [1.61, 5.75, 4.64], [3.52, 0.05, 8.46], [9.62, 11.96, 10.25], [6.56, 3.01, 6.01], [11.68, 3.41, 4.88], [7.95, 6.59, 8.86], [7.23, 11.19, 5.61], [2.22, 11.73, 6.51], [7.33, 11.09, 9.95], [7.51, 9.69, 3.73], [1.55, 9.64, 1.33], [2.74, 1.99, 9.76], [0.8, 4.57, 7.15], [7.06, 0.15, 0.7], [3.39, 4.09, 8.88], [11.19, 2.41, 8.94], [4.47, 6.46, 4.59], [8.47, 1.66, 11.51], [5.69, 2.95, 8.28], [1.35, 4.08, 2.37], [6.49, 10.56, 7.83], [3.09, 6.6, 7.17], [2.72, 7.76, 11.23], [9.24, 0.36, 6.05], [10.92, 10.66, 2.54], [5.77, 7.77, 7.0], [11.56, 10.78, 11.45], [2.8, 6.95, 2.15], [4.45, 1.23, 11.26], [8.54, 10.64, 1.8], [10.78, 0.55, 4.2], [2.82, 2.25, 2.47], [4.85, 6.53, 9.46], [0.67, 1.39, 10.61], [9.31, 6.52, 2.33], [3.05, 10.3, 3.97], [9.61, 8.39, 3.98], [8.53, 6.82, 6.05], [11.5, 7.3, 6.12], [7.05, 1.48, 2.64], [10.52, 0.36, 8.04], [0.67, 8.41, 3.75], [9.16, 2.06, 3.32], [5.06, 8.82, 3.92], [3.77, 9.07, 8.69], [1.66, 9.36, 6.47], [3.87, 11.7, 1.56], [8.84, 2.67, 5.53], [10.37, 3.69, 2.23], [5.87, 4.58, 4.33], [6.5, 5.24, 11.29], [9.89, 5.17, 6.92], [9.41, 3.96, 9.67], [6.22, 3.62, 2.19], [9.57, 3.77, 0.06]]}}, "density": {"method": "It's an input.", "g_per_cm3": 2.17}, "pressure": {"method": "The static pressure at that density, in r²SCAN+rVV10 by our DFT code.", "known_error": "It was within 1.5 GPa of VASP's in 19 films. It depends on the quench, and isn't a prediction of a deposited film's stress.", "gpa": -4.7}, "thermal_conductivity": {"method": "Calculated by the harmonic theory of Allen and Feldman, in r²SCAN+rVV10 without spin, by our plane-wave PAW DFT code. That relaxed the cell's atoms again at its volume, to 0.003 eV/Å, and found its force constants by perturbation theory, at 500 eV and the k-point (¼, ¼, ¼). They were interpolated to 4×4×4 wavevectors. The long-ranged forces of the Born charges are left out in this cell, and the levels there are smeared by 0.05 eV. A mode's diffusivity sums its couplings to the others by the heat flux, and we gave that sum's delta function a Gaussian's standard deviation of 1.3 meV, which is four spacings of the lower half of the modes. The modes have Bose–Einstein statistics, and the structure is frozen at every temperature. Anharmonicity, the long free paths of sound waves, any electrons' heat and a film's interfaces are left out.", "known_error": "It failed its check, and can read far too low. For 17 films of silicon nitride, silicon and carbon at room temperature, it gave a median 0.7 of the measured value, and 0.4 to 1.0 for eight in ten. It told them apart no better than one constant does. Hydrogenated silicon came out at a third of the measured value, and a bulk diamond-like carbon at under a tenth. Three carbon films read 0.8 to 1.5 at room temperature, and 0.4 to 0.9 at 100 K.", "cautions": ["Some of these results are doubtful; see the notes after them."], "at_300_k_w_per_m_k": 0.749, "along_x_y_and_z_at_300_k_w_per_m_k": [0.753, 0.67, 0.823], "by_temperature_w_per_m_k": {"100 K": 0.378, "150 K": 0.535, "200 K": 0.637, "250 K": 0.703, "300 K": 0.749, "400 K": 0.803, "500 K": 0.834, "600 K": 0.852}, "notes_on_the_results": {"cautions": ["In this cell, halving or doubling the Gaussian changes the value at 100 K by 13%.", "Its response to a field was very uneven, or off by over 10% by the program's estimate, so it was run again without the field."]}}, "run_times": ["r²SCAN+rVV10 relaxation, perturbation theory with a field and Allen–Feldman sums in our DFT code (110 atoms): 904 s on 16 vCPUs (AMD EPYC).", "r²SCAN+rVV10 relaxation, perturbation theory and Allen–Feldman sums in our DFT code (110 atoms): 708 s on 16 vCPUs (AMD EPYC)."]}